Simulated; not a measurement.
{"formula": "CsGdHgTe3", "space_group": "Cmcm", "property": "band gap", "method": {"name": "HSE06, without phonons or spin–orbit coupling, but for the values that name the coupling", "program": "dft", "known_error": "In our tests on 150 semiconductors to which it gave 1 to 4 eV, HSE06 missed the measured gap by 0.3 eV on average, and was up to about 1 eV too narrow in ionic ones."}, "notes": ["Whether the gap is direct is judged in the zone of the magnetic cell, which is twice as large as the crystal's primitive cell and folds its bands.", "That is with the moments along c, and is only an estimate, since a magnet's band edges may be other states in the two methods.", "The remaining notes are on the crystal's structure and ground state.", "r²SCAN+rVV10 can choose the wrong magnetic order, or give one to a crystal that really has none."], "caution": "The crystal's structure or ground state is in some doubt; see the notes after the results.", "values": {"band_gap_eV": 1.75, "gap_type": "direct", "least_direct_gap_eV": 1.75, "band_gap_with_spin_orbit_eV": 1.54}, "structure": {"cell": {"a": 4.509, "b": 16.68, "c": 11.799}, "sites": [["Cs", "4c", 0, 0.25, 0.25], ["Gd", "4a", 0, 0, 0], ["Hg", "4c", 0, 0.5445, 0.25], ["Te", "4c", 0, 0.9351, 0.25], ["Te", "8f", 0, 0.3731, 0.5444]], "relaxed_in": "r²SCAN+rVV10", "starting_structure": "a calculated one, made by putting other elements into a structure from the Materials Project or the Crystallography Open Database and relaxing it with the learned potential PET-OMat"}, "ground_state": {"method": "r²SCAN+rVV10", "program": "dft", "energy_above_hull_meV_per_atom": 0, "band_gap_eV": 1.36, "band_gap_with_spin_orbit_eV": 1.15, "magnetic_order": "antiferromagnetic"}, "notes_on_the_results": {"notes": ["The gap with spin–orbit coupling is HSE06's, less the 0.21 eV that the coupling takes from the gap in r²SCAN+rVV10 on this structure.", "The remaining notes are on the crystal's structure and ground state.", "The ground state's band edges weren't searched for again with spin–orbit coupling, so its gap with that may be too wide."]}, "run_times": {"this_property": ["HSE06 single point with band energies (24 atoms, 8 k-points, bands at 5 k-points, spin-polarised): 36 s on 32 vCPUs (AMD EPYC).", "PBEsol+U single point (24 atoms, 4 k-points, spin-polarised): 13 s on 4 vCPUs (AMD EPYC).", "HSE06 single point (24 atoms, 8 k-points, spin-polarised): 26 s on 32 vCPUs (AMD EPYC).", "Together these used 34 vCPU-minutes."]}}